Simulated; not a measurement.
{"material": "amorphous SiO₂/largely crystalline HfO₂ with an oxide layer of 75% Ca and 25% Li", "family": "dipole layers between amorphous silica and largely crystalline hafnia", "design": {"dopant": "Ca", "codopant": "Li", "share": 25}, "added_cations_1e14_per_cm2": {"Ca": 5.44, "Li": 1.81}, "method": "Learned potentials made this structure. NEP89 quenched the two films, and PET-MAD relaxed them, and then, with every mass set to 25 u, melted the middle of the stack at 5000 K, held it at 3200 K for 4.5 ps, cooled it to 1400 K in 9 ps and then to 100 K, and relaxed it. r²SCAN at 500 eV (PAW, Γ point, dipole correction) then relaxed it for up to 12 steps, towards 0.12 eV/Å. Atoms tagged 0 stayed where the potentials put them, and those tagged 2 moved as one body. The undoped stacks' and crystalline oxides' values were calculated beforehand in the DFT code, with the same PAW files. A threshold shift is the vacuum step of a blank, which is the same stack with a layer of HfO₂, less this stack's.", "check_against_measurements": "This method missed its check: for six elements, differences between mean shifts were 0.32 V off, where 0.25 was allowed and predicting no change gives 0.44. That supports a large change's direction, and not its size. The other quantities are unchecked. No measured shift was compared for Ca. No measured shift was compared for Li.", "limits": "There is no silicon channel, gate metal or fixed charge, and the layer was put at the interface by hand. The potentials have no explicit long-range electrostatics. PET-MAD's energies favour large dipoles more than r²SCAN's do, so it probably exaggerates differences between layers. The slab's free faces can set its gap. The melt's height is fixed by an assumed volume for each oxide, which the added thickness mostly repeats.", "note": "This is one small glass. Its step scatters from glass to glass by 0.6 to 1.2 V, depending on the layer, so only the mean of many is a prediction. A state's shares are as the DFT code divides it among the atoms, and another division would give other shares.", "zero_of_the_shifts": "The blank only adds HfO₂ to HfO₂, which should shift nothing, yet its vacuum step lies 0.26 ± 0.05 V from that of the stack with no layer, for an unknown cause. So the zero of these shifts is unsure by about that much, and those from the blank were mostly more negative than the measured ones.", "threshold_shift_of_all_cells_V": {"mean": -0.834, "standard_error": 0.082, "cells": 124, "mean_from_the_stack_with_no_layer": -0.563}, "r2SCAN": {"vacuum_step_hafnia_less_silica_eV": 0.035, "slab_gap_eV": 4.334, "highest_filled_state_shares": {"Si": 0.0, "O": 0.93, "Hf": 0.06, "Ca": 0.01, "Li": 0.0}, "lowest_empty_state_shares": {"Si": 0.01, "O": 0.43, "Hf": 0.51, "Ca": 0.05, "Li": 0.0}, "threshold_shift_V": -0.431, "largest_force_left_eV_per_angstrom": 0.105, "dopants": {"Ca": {"effective_coordination_number": 5.34, "oxygen_bond_angstrom": 2.371, "share_of_its_oxygens_on_Si": 0.64, "share_of_its_oxygens_on_Hf": 0.64}, "Li": {"effective_coordination_number": 3.37, "oxygen_bond_angstrom": 2.023, "share_of_its_oxygens_on_Si": 1.0, "share_of_its_oxygens_on_Hf": 0.0}}, "Si_O_Si_bridges": 40, "oxygens_on_one_Si": 16, "O_O_bonds": 0}, "structure_from_the_learned_potentials": {"cell_angstrom": [10.5, 10.5, 29.0], "elements": "Si O O Si Si Si Si O O Si Si O Si O O O O O O Si O O Si O O O O Si O Si O Si O O O O O O Si O O O Si O Si O Si Si O Si O Si Si O O Si O O O O O O O Si O Si O O O O O O O O O O Hf O O O O O O Hf Hf O Hf Hf Hf Hf O Hf O O Hf Hf Hf O O O O O O Hf Hf O O O O O O O Hf O O Hf O O O O O Hf O Hf O O O O O O O Hf O Hf O Hf Hf O O O Hf O Hf Hf Ca O Ca Ca O Li Ca O Li O O O O Ca Ca", "tags": "111001111100101010001101100110101000101010111000011100101001101101110101111211211211111112111211211121221121112122111221211122121221121121112211111111111111111", "positions_angstrom": [[0.068, 0.004, 13.698], [4.727, 4.512, 10.79], [2.68, 8.421, 11.335], [3.596, 3.694, 6.53], [5.059, 10.08, 8.35], [7.929, 2.806, 12.004], [5.611, 5.8, 14.877], [3.214, 9.938, 15.036], [9.229, 3.091, 13.012], [1.628, 7.253, 11.775], [6.963, 6.134, 8.117], [6.933, 4.547, 8.408], [9.279, 8.407, 12.278], [4.485, 0.013, 5.139], [0.366, 3.976, 11.313], [4.47, 0.942, 7.653], [9.603, 9.992, 12.457], [0.477, 1.61, 7.797], [4.698, 9.013, 7.202], [1.615, 8.083, 6.988], [4.897, 5.327, 13.4], [10.24, 5.786, 9.267], [4.222, 6.594, 6.482], [1.496, 3.733, 13.701], [8.149, 3.62, 10.585], [10.227, 4.294, 7.139], [6.672, 10.283, 8.516], [4.152, 9.071, 11.23], [4.929, 7.25, 15.093], [5.058, 1.201, 6.136], [10.359, 3.082, 16.135], [3.952, 9.093, 5.738], [10.182, 0.169, 9.653], [4.401, 7.62, 5.202], [2.312, 8.982, 5.779], [0.42, 6.954, 6.916], [1.769, 6.837, 13.331], [8.428, 6.353, 7.414], [4.326, 3.292, 9.662], [5.656, 6.439, 7.225], [0.077, 7.728, 11.583], [4.059, 3.789, 8.077], [4.402, 0.041, 14.025], [3.304, 2.288, 10.321], [7.241, 3.25, 9.297], [4.502, 2.638, 5.686], [7.608, 0.792, 7.617], [0.862, 3.185, 7.614], [8.03, 2.126, 8.489], [6.739, 7.342, 10.952], [4.444, 1.615, 14.225], [0.849, 4.928, 10.084], [9.959, 5.845, 7.655], [2.048, 3.235, 6.513], [8.963, 7.831, 13.752], [10.395, 0.1, 8.05], [6.84, 7.125, 9.371], [1.39, 3.783, 9.04], [3.802, 5.15, 5.881], [4.374, 9.812, 9.792], [4.339, 10.184, 12.408], [8.996, 0.065, 7.188], [7.964, 8.333, 11.342], [5.695, 4.797, 12.08], [0.916, 9.347, 7.789], [0.132, 4.056, 12.942], [5.817, 2.549, 9.687], [5.322, 7.984, 11.371], [6.688, 1.162, 6.301], [1.872, 6.002, 10.741], [2.917, 7.122, 7.397], [6.585, 3.536, 12.641], [4.051, 0.343, 19.9], [1.421, 3.501, 19.247], [0.689, 8.495, 18.394], [6.77, 0.246, 23.861], [9.557, 1.342, 16.783], [2.927, 9.387, 17.64], [8.7, 6.022, 22.221], [0.762, 6.076, 18.835], [2.278, 4.377, 16.727], [9.964, 3.982, 21.479], [2.013, 7.391, 16.158], [4.438, 8.787, 16.291], [0.121, 7.068, 14.683], [6.698, 1.875, 19.093], [2.958, 0.801, 18.334], [6.058, 6.74, 18.848], [0.229, 2.316, 20.456], [5.298, 5.822, 22.73], [9.215, 7.462, 20.042], [5.533, 2.198, 20.852], [4.504, 7.29, 17.75], [3.611, 9.413, 22.689], [7.07, 10.27, 18.951], [10.388, 5.917, 20.896], [7.637, 7.6, 21.514], [4.125, 2.86, 19.438], [7.919, 0.186, 17.019], [7.549, 7.342, 17.639], [6.682, 4.823, 23.704], [10.038, 5.416, 13.584], [0.402, 7.523, 21.985], [5.53, 9.864, 22.67], [2.504, 7.231, 18.488], [6.619, 8.45, 19.879], [7.444, 2.688, 21.771], [6.218, 6.14, 20.867], [6.089, 4.694, 18.34], [3.159, 7.891, 20.18], [2.022, 2.485, 21.605], [8.985, 10.073, 19.347], [2.774, 0.557, 21.433], [6.096, 7.892, 22.841], [7.746, 2.836, 16.578], [9.574, 7.13, 17.955], [3.447, 5.373, 19.021], [6.416, 0.278, 21.053], [4.656, 4.109, 21.707], [9.033, 5.042, 18.576], [3.544, 6.553, 23.232], [2.935, 4.101, 20.645], [7.169, 5.868, 14.967], [1.182, 9.246, 16.463], [8.579, 9.279, 22.132], [9.923, 0.814, 21.576], [5.566, 9.906, 17.483], [8.935, 2.409, 23.81], [0.742, 9.148, 14.37], [1.871, 5.648, 21.198], [4.491, 1.299, 22.257], [0.454, 4.278, 17.629], [5.706, 9.858, 14.788], [8.212, 0.938, 22.691], [9.808, 8.34, 16.278], [10.182, 9.349, 20.824], [8.336, 4.065, 22.906], [9.586, 2.445, 18.671], [1.461, 0.79, 19.702], [3.837, 2.055, 17.002], [2.494, 7.681, 21.988], [1.489, 9.612, 21.737], [7.722, 3.498, 18.393], [4.092, 4.033, 17.626], [1.29, 1.534, 10.822], [6.807, 5.929, 11.704], [7.662, 8.694, 15.582], [2.84, 5.388, 14.697], [7.551, 1.305, 11.722], [5.639, 1.348, 11.448], [2.215, 2.043, 15.0], [1.094, 0.733, 16.95], [8.697, 0.162, 10.793], [10.165, 5.834, 16.308], [1.166, 0.995, 13.108], [9.653, 0.6, 14.905], [4.835, 4.726, 15.854], [5.978, 1.34, 16.116], [8.649, 4.315, 15.073]]}, "structure_after_r2SCAN": {"cell_angstrom": [10.5, 10.5, 29.0], "elements": "Si O O Si Si Si Si O O Si Si O Si O O O O O O Si O O Si O O O O Si O Si O Si O O O O O O Si O O O Si O Si O Si Si O Si O Si Si O O Si O O O O O O O Si O Si O O O O O O O O O O Hf O O O O O O Hf Hf O Hf Hf Hf Hf O Hf O O Hf Hf Hf O O O O O O Hf Hf O O O O O O O Hf O O Hf O O O O O Hf O Hf O O O O O O O Hf O Hf O Hf Hf O O O Hf O Hf Hf Ca O Ca Ca O Li Ca O Li O O O O Ca Ca", "tags": "111001111100101010001101100110101000101010111000011100101001101101110101111211211211111112111211211121221121112122111221211122121221121121112211111111111111111", "positions_angstrom": [[-0.173, 0.009, 13.634], [4.661, 4.499, 10.69], [2.5, 8.423, 11.204], [3.596, 3.694, 6.53], [5.059, 10.08, 8.35], [7.823, 2.8, 12.0], [5.237, 5.859, 14.723], [3.082, 10.028, 14.717], [9.065, 3.184, 13.022], [1.471, 7.27, 11.735], [6.963, 6.134, 8.117], [6.933, 4.547, 8.408], [9.135, 8.327, 12.217], [4.485, 0.013, 5.139], [0.236, 3.946, 11.293], [4.47, 0.942, 7.653], [9.502, 9.888, 12.359], [0.477, 1.61, 7.797], [4.698, 9.013, 7.202], [1.615, 8.083, 6.988], [4.669, 5.315, 13.226], [10.227, 5.774, 9.263], [4.222, 6.594, 6.482], [1.418, 3.589, 13.59], [8.066, 3.597, 10.589], [10.227, 4.294, 7.139], [6.672, 10.283, 8.516], [4.018, 8.966, 11.092], [4.319, 7.166, 14.917], [5.058, 1.201, 6.136], [9.977, 3.204, 15.907], [3.952, 9.093, 5.738], [10.141, 0.165, 9.642], [4.401, 7.62, 5.202], [2.312, 8.982, 5.779], [0.42, 6.954, 6.916], [1.616, 7.029, 13.325], [8.428, 6.353, 7.414], [4.296, 3.234, 9.63], [5.656, 6.439, 7.225], [-0.101, 7.634, 11.467], [4.059, 3.789, 8.077], [4.378, -0.091, 13.813], [3.262, 2.256, 10.308], [7.191, 3.231, 9.28], [4.502, 2.638, 5.686], [7.608, 0.792, 7.617], [0.862, 3.185, 7.614], [8.03, 2.126, 8.489], [6.606, 7.289, 10.926], [4.579, 1.502, 13.892], [0.8, 4.893, 10.1], [9.959, 5.845, 7.655], [2.048, 3.235, 6.513], [8.858, 7.762, 13.699], [10.395, 0.1, 8.05], [6.831, 7.123, 9.357], [1.39, 3.783, 9.04], [3.802, 5.15, 5.881], [4.272, 9.716, 9.69], [4.292, 10.079, 12.224], [8.996, 0.065, 7.188], [7.762, 8.322, 11.372], [5.575, 4.78, 11.995], [0.916, 9.347, 7.789], [0.024, 4.017, 12.938], [5.783, 2.519, 9.637], [5.113, 7.802, 11.251], [6.688, 1.162, 6.301], [1.802, 5.944, 10.824], [2.917, 7.122, 7.397], [6.434, 3.513, 12.599], [3.642, 0.363, 19.668], [1.226, 3.081, 18.875], [0.368, 8.332, 18.535], [6.387, 0.009, 23.662], [9.121, 1.432, 16.444], [2.582, 9.726, 17.401], [8.317, 5.786, 22.022], [0.37, 5.856, 18.75], [1.976, 4.699, 16.675], [9.581, 3.745, 21.281], [1.665, 7.564, 16.211], [3.957, 8.757, 16.146], [-0.005, 7.162, 14.739], [6.326, 1.697, 18.867], [2.462, 1.114, 18.23], [5.565, 6.627, 18.712], [-0.187, 2.053, 20.245], [4.915, 5.586, 22.532], [8.81, 7.218, 19.904], [5.128, 1.945, 20.63], [4.038, 7.189, 17.556], [3.228, 9.177, 22.49], [6.715, 10.088, 18.76], [9.994, 5.687, 20.747], [7.254, 7.364, 21.316], [3.789, 2.738, 19.164], [7.605, 0.173, 16.862], [7.132, 7.141, 17.532], [6.3, 4.587, 23.506], [10.092, 5.404, 13.639], [0.02, 7.287, 21.786], [5.147, 9.628, 22.472], [2.115, 6.934, 18.337], [6.211, 8.263, 19.724], [7.061, 2.452, 21.572], [5.816, 5.914, 20.665], [5.727, 4.588, 18.139], [2.827, 7.675, 19.995], [1.639, 2.249, 21.407], [8.601, 9.769, 19.126], [2.392, 0.321, 21.234], [5.713, 7.656, 22.642], [7.386, 2.844, 16.369], [9.121, 6.988, 17.872], [3.183, 5.23, 18.965], [6.033, 0.041, 20.855], [4.273, 3.873, 21.509], [8.666, 4.886, 18.363], [3.161, 6.317, 23.034], [2.572, 3.877, 20.476], [6.785, 6.117, 14.828], [0.673, 9.323, 16.753], [8.196, 9.043, 21.933], [9.54, 0.577, 21.377], [5.318, 9.626, 17.284], [8.552, 2.173, 23.611], [0.45, 9.294, 14.566], [1.488, 5.412, 21.0], [4.108, 1.063, 22.058], [0.141, 4.193, 17.456], [5.537, 9.648, 14.655], [7.829, 0.702, 22.493], [9.411, 8.307, 16.319], [9.839, 9.101, 20.606], [7.954, 3.828, 22.707], [9.202, 2.326, 18.491], [0.998, 0.516, 19.557], [3.441, 2.124, 16.687], [2.111, 7.445, 21.79], [1.106, 9.376, 21.538], [7.342, 3.378, 18.229], [3.782, 4.026, 17.412], [1.233, 1.497, 10.757], [6.735, 5.879, 11.678], [7.294, 8.466, 15.467], [2.56, 5.323, 14.485], [7.471, 1.288, 11.802], [5.481, 1.569, 12.063], [2.246, 1.785, 14.648], [0.593, 0.833, 16.828], [8.596, 0.171, 10.781], [9.864, 5.857, 16.238], [0.955, 0.93, 12.979], [9.25, 0.729, 14.607], [4.571, 4.677, 15.648], [5.71, 1.213, 16.006], [8.316, 4.512, 14.932]]}, "run_times": ["melt and quench of 2 cells with the learned potential PET-MAD, 64 runs (159 atoms): 1,928 to 5,851 s each on 4 vCPUs (AMD EPYC, Intel Xeon).", "r²SCAN relaxation, 124 runs (159 atoms): 124 to 1,254 s each on 16 vCPUs (AMD EPYC, Intel Xeon).", "HSE06 single point, 4 runs (159 atoms): 362 to 1,818 s each on 16 vCPUs (AMD EPYC, Intel Xeon)."]}